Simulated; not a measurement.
{"formula": "V4ZnGaC2", "space_group": "P-6m2", "property": "electric field gradients and quadrupole couplings", "method": {"name": "r²SCAN", "program": "dft", "known_error": "In our tests on 74 crystals, 83 quadrupole couplings of various elements lay typically 10% from the measured ones, and within 25% four times in five, though small ones can be far off."}, "notes": ["The gradients are for atoms at rest. Vzz is the tensor's principal value of largest size. A coupling is the size of eQVzz/h, for the isotope's tabulated quadrupole moment Q (Stone, IAEA, INDC(NDS)-0833, 2021). A site's number counts its element's sites in the structure's order."], "caution": "Some of these results are doubtful; see the notes after them.", "structure": {"cell": {"a": 2.912, "c": 12.869}, "sites": [["V", "2g", 0, 0, 0.3364], ["V", "2h", "1/3", "2/3", 0.1671], ["Zn", "1a", 0, 0, 0], ["Ga", "1d", "1/3", "2/3", 0.5], ["C", "2i", "2/3", "1/3", 0.2501]], "relaxed_in": "r²SCAN", "starting_structure": "a calculated one from the Open Quantum Materials Database"}, "values": {"sites": {"V1": {"Vzz_1e21_V_per_m2": 1.2, "asymmetry": 0.0, "isotope": "51V", "quadrupole_coupling_size_MHz": 1.5, "highest_NQR_line_MHz": 0.322}, "V2": {"Vzz_1e21_V_per_m2": 1.87, "asymmetry": 0.0, "isotope": "51V", "quadrupole_coupling_size_MHz": 2.36, "highest_NQR_line_MHz": 0.505}, "Zn": {"Vzz_1e21_V_per_m2": -6.69, "asymmetry": 0.0, "isotope": "67Zn", "quadrupole_coupling_size_MHz": 19.7, "highest_NQR_line_MHz": 5.92}, "Ga": {"Vzz_1e21_V_per_m2": -13.3, "asymmetry": 0.0, "Vzz_axis": "along c", "isotope": "69Ga", "quadrupole_coupling_size_MHz": 54.9, "highest_NQR_line_MHz": 27.4}, "C": {"Vzz_1e21_V_per_m2": 0.16, "asymmetry": 0.0}}}, "ground_state": {"method": "r²SCAN", "program": "dft", "energy_above_hull_meV_per_atom": 3, "magnetic_order": "none"}, "notes_on_the_results": {"notes": ["By Löwdin's projections, Ga's p orbital along the axis of Vzz holds 1.03 electrons, and the two across it 0.68 each on average. These counts move charge from anions to cations, so they compare only between sites with like neighbours, and to about 0.03 electron. In our tests such counts followed large changes of a gradient, but not always those of about 10%.", "At V1, V2, Zn and C, a coarser mesh of k-points may change the gradient by up to a quarter, or by 0.04 × 10²¹ V/m² where it is small."]}, "run_times": {"this_property": ["r²SCAN single point with electric field gradients (8 atoms, 5,488 k-points): 20 s on 16 vCPUs (AMD EPYC).", "r²SCAN single point with electric field gradients (8 atoms, 2,420 k-points): 40 s on 4 vCPUs (AMD EPYC).", "r²SCAN single point (8 atoms, 1,156 k-points): 29 s on 4 vCPUs (AMD EPYC).", "Together these used 9.9 vCPU-minutes."]}}